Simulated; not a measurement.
{"formula": "GaPaF6", "space_group": "Fm-3m", "property": "spin–orbit splittings at the band edges", "method": {"name": "r²SCAN with spin–orbit coupling", "program": "dft", "known_error": "In our tests on 11 semiconductors with no atom heavier than tellurium, r²SCAN's split-off energies were typically 5% under the measured ones (in Carrier and Wei, arXiv:cond-mat/0403409), while its gaps are usually too narrow, and its spin splittings have had only one test against measurement (Sakano et al., arXiv:1205.3005)."}, "notes": ["The bands, and so the gap, were made self-consistent with spin–orbit coupling, with no atom moved.", "The crystal has an inversion, which with time reversal keeps every level twofold, so no band's spins are split.", "The remaining notes are on the crystal's structure and ground state.", "Few compounds of Pa have been made, so a missing competing phase is likelier than usual.", "Where empty 5f levels set the gap, that in r²SCAN can be far narrower than a hybrid functional's, and we haven't tested it against measurement."], "values": {"r²SCAN_gap_without_the_coupling_eV": 2.57, "r²SCAN_gap_with_the_coupling_eV": 2.5, "valence_top_at": "L", "conduction_bottom_at": "Γ", "valence_spin_splitting_meV": 0, "valence_spin_splitting_coefficient_α_eV_Å": 0, "conduction_spin_splitting_meV": 0, "conduction_spin_splitting_coefficient_α_eV_Å": 0}, "structure": {"cell": {"a": 9.376}, "sites": [["Ga", "4a", 0, 0, 0], ["Pa", "4b", 0.5, 0.5, 0.5], ["F", "24e", 0.2755, 0, 0]], "relaxed_in": "r²SCAN", "starting_structure": "a calculated one from the Alexandria database"}, "ground_state": {"method": "r²SCAN", "program": "dft", "energy_above_hull_meV_per_atom": 181, "magnetic_order": "none"}, "notes_on_the_results": {"notes": ["Without the coupling, neither edge is a threefold level that lies clear of the other bands, so no split-off energy is given."]}, "run_times": {"this_property": ["r²SCAN+SOC single point with band energies (8 atoms, 4×4×4 k-mesh, with a search for the band edges over many further k-points): 8 s on 16 vCPUs (Intel Xeon)."]}}